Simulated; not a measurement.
{"formula": "GaAl7O12", "space_group": "R-3", "property": "a calculation that gave no result", "of": {"calculation": "a search for hops in a learned potential", "settings": {"ion": "Al", "by": "interstitial"}}, "method": {"name": "a search for hops in a learned potential, for the crystal as relaxed in r²SCAN", "program": "UPET 0.3.1, and the DFT code"}, "notes": ["The remaining notes are on the crystal's structure and ground state.", "The gap in r²SCAN is typically 20 to 30% too narrow, by our tests."], "structure": {"cell": {"a": 9.575, "c": 13.056}, "sites": [["Ga", "6c", 0, 0, 0.1435], ["Al", "6c", 0, 0, 0.3511], ["Al", "18f", 0.0017, 0.5011, 0.1475], ["Al", "18f", 0.0024, 0.5004, 0.3514], ["O", "18f", 0.0005, 0.347, 0.7513], ["O", "18f", 0.0025, 0.1565, 0.2523], ["O", "18f", 0.0138, 0.179, 0.5833], ["O", "18f", 0.0139, 0.8276, 0.0815]], "relaxed_in": "r²SCAN", "starting_structure": "an ordered model of a disordered alloy, made by putting other elements into a structure from the Materials Project or the Crystallography Open Database and relaxing it with the learned potential PET-OMat"}, "ground_state": {"method": "r²SCAN", "program": "dft", "energy_above_hull_meV_per_atom": 8, "magnetic_order": "none"}, "notes_on_the_results": {"notes": ["No barrier is given for interstitial Al, since the search in the learned potential failed to reach the saddle of a hop that may decide the barrier, and a second search, in PET-OMat, gave no sound path either. So DFT had no sound path to calculate. The search ran in the learned potential PET-MAD, in a supercell of 80 atoms that repeats every 9.6 Å, with the crystal's lattice held. The interstitial and its saddles were then relaxed again in a cell of 320 atoms (14.1 Å), whose energies are given. The potential has no notion of charge. The interstitial can rest in several forms. Form A is at (0.33, 0.67, 0.17), with 6 O at 1.86 Å and 2 Al at 2.34 Å. Form B, which is 0.18 eV higher, is at (0.33, 0.17, 0.17), with 6 O at 1.87 Å and 2 Al at 2.32 Å. Form C, which is 0.17 eV higher, is at (0.00, 0.50, 0.00), with 6 O at 1.86 Å and 2 Al at 2.31 Å. Form D, which is 0.81 eV higher, is at (0.00, 0.00, 0.02), with 6 O at 1.97 to 2.04 Å and 2 Ga at 2.15 to 2.44 Å. Form E, which is 4.55 eV higher, is at (0.14, 0.02, 0.12), with 4 O at 1.73 to 1.89 Å and 1 Ga at 2.09 Å. Form F, which is 1.01 eV higher, is at (0.58, 0.26, 0.16), with 3 O at 1.75 Å and 1 Ga at 2.10 Å (1 atom of Ga has moved 1.4 Å). Energies are counted from the interstitial's lowest form. The interstitial's lowest hops are one from form B to form E, of 1.80 Å, with its saddle at 4.55 eV in the smaller cell; one from form F to form E, of 1.22 Å along ⟨−1 1 1⟩, at 5.39 eV (1.52 in the smaller cell); one from form F to form E, of 1.48 Å, at 5.54 eV (1.61 in the smaller cell). A saddle that is given only for the smaller cell couldn't be followed into the larger. Of 8 candidate hops, 3 were followed to a saddle. As the potential relaxes them, without DFT, the hops that it followed to a saddle cross the crystal in the ab plane at 5.54 eV, which is at best an upper limit. That figure doesn't count as a value. Halfway along, and roughly relaxed by the potential in the smaller cell, 2 hops whose saddles weren't reached lie at 0.84 eV and 0.87 eV. The search broke down there, so that is no result. Their bands had their highest images at 81.61 eV and 62.66 eV when given up, which is no result either. The search was then repeated with PET-OMat as the potential. As the potential relaxes them, without DFT, the hops that it followed to a saddle cross the crystal in all three directions at 4.80 eV, which fails a check and may be far off. That figure doesn't count as a value. As the potential relaxes it, a form of the interstitial has equivalent places 0.5 Å apart, which the search counts as one. No saddle was sought for the step between them, so if the path needs that step, the barrier may be higher. Every barrier, place, length and energy here, but the perfect crystal's, comes from structures that the learned potential relaxed and DFT didn't. Fixed settings of the search for hops, unless a run says otherwise: BFGS relaxes the defect's forms to 0.015 eV/Å or for 150 steps, whichever comes first. Each hop is first relaxed halfway along, in up to 5 of the roomiest ways past the atoms in between. Only hops that may bear on a barrier, and a few more, get a band, by one of those ways. Another way gets one only if its middle lies below that band's top, so a lower way can be missed. A band starts with 5 to 9 images between its ends, and has springs of 1 eV/Å² and the improved tangent. FIRE moves it to 0.3 eV/Å or for 25 steps, and then, with its top image climbing and looser limits for the others, to 0.04 eV/Å or for 80 steps. A band that passes a resting place is split there. A top image that hasn't settled is then moved on its own, by BFGS. A hop is given up if its ends relax to other places, if over 0.12 eV/Å is left on its top image, or if an atom jumps over 2.2 Å between images. In a larger cell BFGS relaxes each form and saddle to 0.01 eV/Å or for 110 steps, with a saddle kept from moving along its band. Any band still running 120 minutes into the search is stopped, and so is any relaxation at 180 minutes. Within one search, any second potential only recalculates the energies, with no atom moved, and its figures aren't given here."]}, "run_times": {"this_calculation": ["The learned potential PET-MAD, relaxations and nudged elastic bands for an interstitial's hops, then single points of the smaller cell in PET-OMat (81 atoms, at least 3 paths, minima and saddles relaxed again with 321 atoms): 34 min on 16 vCPUs (AMD EPYC).", "The learned potential PET-OMat, relaxations and nudged elastic bands for an interstitial's hops, then single points of the smaller cell in PET-MAD (81 atoms, at least 5 paths, minima and saddles relaxed again with 321 atoms): 14 min on 16 vCPUs (AMD EPYC).", "Together these used 13 vCPU-hours."]}}